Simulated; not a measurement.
{"formula": "BaUPO2", "space_group": "Cmcm", "property": "band gap", "method": {"name": "HSE06, without phonons or spin–orbit coupling", "program": "dft", "known_error": "We have no test on such magnets, and in our tests on four magnetic dioxides of actinides HSE06 missed the measured gap by 0.3 eV on average."}, "notes": ["Whether the gap is direct is judged in the zone of the magnetic cell, which is twice as large as the crystal's primitive cell and folds its bands.", "Spin–orbit coupling, which is left out, splits the 5f bands of uranium, and may change this gap markedly.", "HSE06 with spin–orbit coupling isn't set up here for magnets.", "The remaining notes are on the crystal's structure and ground state.", "A partly filled 5f shell has several states in r²SCAN, and a calculation can end in one that is up to 0.1 eV per atom above the lowest, with another gap and another ranking of the magnetic orders.", "The ground state's moments on uranium are the spins alone, without the orbital moments that spin–orbit coupling brings. The real moments on uranium, and their order, may be quite different, or they may vanish.", "r²SCAN puts the filled 5f levels of uranium too high and the empty ones too low, so the real gap may be much wider than r²SCAN's, as it was by 1.5 to 2 eV in our tests of three dioxides.", "The ground state's two gaps alone don't show whether spin–orbit coupling has inverted the bands.", "r²SCAN can choose the wrong magnetic order, or give one to a crystal that really has none."], "caution": "The crystal's structure or ground state is in some doubt; see the notes after the results.", "structure": {"cell": {"a": 4.095, "b": 12.618, "c": 8.055}, "sites": [["Ba", "4c", 0, 0.2695, 0.25], ["U", "4a", 0, 0, 0], ["P", "4c", 0, 0.5387, 0.25], ["O", "8f", 0, 0.1487, 0.5517]], "relaxed_in": "r²SCAN", "starting_structure": "a guess, made by putting other elements into another crystal's structure, and relaxing or resizing it with learned potentials"}, "values": {"band_gap_eV": 1.32, "gap_type": "indirect, but nearly direct", "least_direct_gap_eV": 1.33, "band_gap_with_spin_orbit_eV": null, "sizes_of_the_largest_moments_within_atomic_spheres_μB": {"U": 0.81}}, "ground_state": {"method": "r²SCAN", "program": "dft", "energy_above_hull_meV_per_atom": 0, "band_gap_eV": 0.4, "band_gap_with_spin_orbit_eV": 0.25, "magnetic_order": "antiferromagnetic"}, "notes_on_the_results": {"notes": ["The remaining notes are on the crystal's structure and ground state.", "Against the structure on which the magnetic orders were first compared, the lowest one's relaxation strains the crystal by up to 1.5% and shifts atoms by up to 0.05 Å."]}, "run_times": {"this_property": ["HSE06 single point with band energies, 2 runs (20 atoms, 20 k-points, bands at 8 k-points, spin-polarised): 11 to 32 min each on 16 vCPUs.", "PBEsol+U single point, 2 runs (20 atoms, 6 k-points, spin-polarised): 25 to 47 s each on 4 vCPUs (Intel Xeon).", "PBEsol+U search for the lowest filling of the orbitals (20 atoms, 6 k-points, spin-polarised, light settings): 49 s on 4 vCPUs (Intel Xeon).", "Together these used 12 vCPU-hours."]}}